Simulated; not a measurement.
{"formula": "Ag2Au9Sn", "space_group": "P4/mmm", "property": "orbital make-up of the electronic states", "method": {"name": "r²SCAN, with Löwdin's projections of the states", "program": "our DFT code", "known_error": "In our tests on 61 crystals, our DFT code and VASP agreed within 0.05 eV on a centre and 1 point on a share nine times in ten, but another choice of orbitals often changes a share by 10 to 60% of itself, and typically moves a centre by 0.1 eV, or by 0.3 for an early metal's d and 0.7 for a metal's p."}, "notes": ["Our DFT code projects the states on free atoms' orbitals, made orthogonal by Löwdin's method, and our own script averages over energy, so counts and shares are approximate.", "A shell's centre is the mean energy of the middle 80% of its filled states, over all its element's atoms, and its marks are the means around their 10% and 90% points. Its count includes its share of the bonds, so a formally empty shell has one too.", "Energies are from the Fermi level, and states are counted down to −12 eV, or −17 for Sn 5s and Sn 5p. A shell may have gaps between its marks, so its centre is a mean and needn't be a level. Weight in a distant band can pull a mark far out, and the centre too.", "Densities of states are of both spins, and are converged to about 5%, except beside narrow peaks and in dips. Those at the Fermi level are averaged over about 0.1 eV, so beside a steep edge they take in its tail.", "These states are calculated without spin–orbit coupling, which would split Au 5d and Sn 5p."], "caution": "Some of these results are doubtful; see the notes after them.", "values": {"filled_shells": {"Ag 4d": {"electrons_per_atom": 9.9, "centre_eV": -4.55, "lower_mark_eV": -6.3, "upper_mark_eV": -2.8}, "Au 5d": {"electrons_per_atom": 9.8, "centre_eV": -4.41, "lower_mark_eV": -6.3, "upper_mark_eV": -2.5}, "Sn 5s": {"electrons_per_atom": 1.7, "centre_eV": -7.32, "lower_mark_eV": -10.3, "upper_mark_eV": -1.3}, "Sn 5p": {"electrons_per_atom": 2.8, "centre_eV": -4.3, "lower_mark_eV": -7.4, "upper_mark_eV": -0.5}}, "states_at_the_fermi_level_per_eV_per_atom": 0.33, "mean_states_per_eV_per_atom_in_ranges_from_the_fermi_level": {"−1.5 to 0 eV": 0.28, "−0.3 to 0 eV": 0.33, "0 to 0.3 eV": 0.31, "0 to 1.5 eV": 0.27}, "shares_at_the_fermi_level_percent": {"Au 5d": 24, "Sn 5p": 15, "Sn 5s": 4, "Ag 4d": 2, "the rest": 55}, "states_at_the_fermi_level_per_eV_per_atom_of_its_element": {"Ag 4d": 0.043, "Au 5d": 0.11, "Sn 5s": 0.15, "Sn 5p": 0.62}}, "structure": {"cell": {"a": 4.168, "c": 12.398}, "sites": [["Ag", "2g", 0, 0, 0.3376], ["Au", "1c", 0.5, 0.5, 0], ["Au", "2e", 0, 0.5, 0.5], ["Au", "2h", 0.5, 0.5, 0.3376], ["Au", "4i", 0, 0.5, 0.1739], ["Sn", "1a", 0, 0, 0]], "relaxed_in": "r²SCAN", "starting_structure": "a calculated one from the Alexandria database"}, "ground_state": {"method": "r²SCAN", "program": "our DFT code", "energy_above_hull_meV_per_atom": 36, "magnetic_order": "none"}, "notes_on_the_results": {"notes": ["Within 1.5 eV of the Fermi level the density of states, per eV and atom and averaged over about 0.1 eV, is highest (0.37) at the lower end of that range. Within 1.5 eV of the Fermi level it is lowest (0.20) at −1.10 eV.", "The rest of the states lies in shells that aren't named, such as most elements' outer s, or in no orbital, as between the atoms. At the Fermi level it is so large that the named shells are a poor description. Most metals' empty p shells aren't projected on, so their neighbours' counts and shares take in part of that weight."]}, "run_times": {"this_property": ["Our DFT code, r²SCAN single point with density of states (12 atoms, 243 k-points, 1,536-point k-mesh for the density of states): 25 s on 16 vCPUs (AMD EPYC)."]}}